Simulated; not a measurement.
{"formula": "Y3SeBr4Cl3", "space_group": "P3m1", "property": "one free layer's structure and bands, and the energy to peel it off the crystal", "method": {"name": "r²SCAN+rVV10, with HSE06 for the gap that is marked so", "program": "dft", "known_error": "In our tests its exfoliation energies lay within the wide scatter of measurements for three crystals and 35% under the one measurement for a fourth, the gaps of 11 monolayers were on average a fifth narrower than tunnelling spectra give on a substrate (which itself narrows them), and the ionisation energies of three dichalcogenides were within 0.15 eV of the usual values on a substrate, so that with the narrow gaps their affinities came out 0.4 to 0.6 eV too large, while wide-gap BN's ionisation energy was 1.5 eV too small. Those tests were all without HSE06."}, "notes": ["A layer's two faces differ, and the crystal's layers all point one way, so the free layer's energy includes that of the field across it, which the crystal lacks.", "The layer is polar, so its ionisation energies and affinities are for its lower face and then its upper one, by the heights in its structure.", "The layer's values leave out spin–orbit coupling.", "The shortest contact between the crystal's layers is Se–Cl.", "The layer was relaxed with about 14 Å of vacuum between its images, keeping its symmetry, and wasn't tested for distortions or unstable vibrations. Its cell is converged to about 0.3% by its stress, with any steps made between relaxations in fixed cells.", "The space group and the ground state are the bulk crystal's, as are the sizes of the errors in the later notes, though their warnings about the method hold for the layer too.", "The remaining notes are on the crystal's structure and ground state.", "The gap of a halide in r²SCAN+rVV10 is typically 25 to 35% too narrow, by our tests."], "caution": "Some of these results are doubtful; see the notes after them.", "values": {"exfoliation_energy_meV_per_Å2": 10.3, "exfoliation_energy_meV_per_atom": 53, "exfoliation_energy_from_a_better_stacking_meV_per_Å2": 10.5, "layer_band_gap_eV": 3.82, "layer_gap_is_direct": null, "layer_least_direct_gap_eV": 3.84, "layer_least_direct_gap_at": "Γ", "layer_band_gap_hse06_eV": 4.5, "layer_ionisation_energy_eV": [7.31, 7.65], "layer_electron_affinity_eV": [3.49, 3.83], "layer_step_in_vacuum_level_eV": 0.34, "layer_magnetic_order": "none", "layer_thickness_between_outermost_nuclei_Å": 3.27, "layer_strain_when_freed_percent": 0.3, "layer_spacing_in_the_crystal_Å": 6.18, "shortest_contact_between_layers_Å": 3.8}, "structure": {"free_layer": {"layer_group_in_its_standard_setting": "p3m1", "cell": {"a": 8.118, "b": 8.118, "gamma": 120.0}, "columns": ["element", "x", "y", "height_Å"], "atoms": [["Y", 0.3183, 0.1592, 0.036], ["Y", 0.8408, 0.1592, 0.036], ["Y", 0.8408, 0.6817, 0.036], ["Se", 0.0, 0.0, 1.633], ["Br", 0.6667, 0.3333, -1.633], ["Br", 0.5027, 0.0053, 1.495], ["Br", 0.5027, 0.4973, 1.495], ["Br", 0.9947, 0.4973, 1.495], ["Cl", 0.1537, 0.3073, -1.451], ["Cl", 0.1537, 0.8463, -1.451], ["Cl", 0.6927, 0.8463, -1.451]], "relaxed_in": "r²SCAN+rVV10"}, "bulk_crystal": {"cell": {"a": 8.092, "c": 6.175}, "sites": [["Y", "3d", 0.1593, 0.8407, 0], ["Se", "1a", 0, 0, 0.2587], ["Br", "1b", "1/3", "2/3", 0.7343], ["Br", "3d", 0.4981, 0.5019, 0.2404], ["Cl", "3d", 0.8441, 0.1559, 0.7622]], "relaxed_in": "r²SCAN+rVV10", "starting_structure": "a calculated one from the Open Quantum Materials Database"}}, "ground_state": {"method": "r²SCAN+rVV10", "program": "dft", "energy_above_hull_meV_per_atom": 45, "magnetic_order": "none"}, "notes_on_the_results": {"notes": ["By an estimate from runs of rigid layers, the crystal would gain 0.3 meV/Å² by sliding its layers to another stacking.", "The layer's gap comes out indirect, with its valence top at K and its conduction bottom at Γ, but by under 0.1 eV, too little for the method to settle.", "In HSE06, by the DFT code, at the same positions and without spin–orbit coupling or a dipole correction, the layer's gap is 4.50 eV, direct or nearly so. The crystal's gap in HSE06 is 4.22 eV."]}, "run_times": {"this_property": ["r²SCAN+rVV10 single point, 10 runs (11 atoms): from 14 s to 26 s (both of those: 45 k-points) on 4 vCPUs (Intel Xeon), summing to 3.0 min.", "r²SCAN+rVV10 relaxation in a fixed cell, 3 runs (11 atoms, 9 k-points, cell with vacuum): from 24 s (6 steps) to 29 s (5 steps) on 4 vCPUs (Intel Xeon), summing to 79 s.", "r²SCAN+rVV10 single point with band energies, 2 runs (11 atoms, 9 k-points, cell with vacuum): 23 s (bands at 44 k-points) and 27 s (bands at 55 k-points) on 16 vCPUs (Intel Xeon).", "HSE06 single point with band energies (11 atoms, 9 k-points, bands at 2 k-points, cell with vacuum): 32 s on 32 vCPUs (Intel Xeon).", "HSE06 single point with band energies (11 atoms, 18 k-points, bands at 3 k-points): 27 s on 16 vCPUs (Intel Xeon).", "Together these used 55 vCPU-minutes."]}}